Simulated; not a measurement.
{"formula": "Ba2(CO3)F2", "space_group": "Pbcn", "property": "lattice thermal conductivity", "of": {"temperature_K": 600}, "method": {"name": "the phonons' Boltzmann equation with three-phonon, four-phonon and isotope scattering, and wave-like tunnelling between branches, on forces from r²SCAN", "program": "The DFT code, phono3py 4.13 and FourPhonon 1.3, with our own scripts for the force constants", "known_error": "In our tests near 300 K, some in PBEsol, crystals that were too anharmonic for this method or had imaginary modes came out at 0.3 to 4 times the measured value."}, "notes": ["The crystal is taken as perfectly ordered, and any mixing of its elements on one kind of site, as in a solid solution, would usually lower the conductivity, and greatly if their masses differ widely.", "Wavevectors q are in the reciprocal axes of the conventional cell.", "The remaining notes are on the crystal's structure and ground state.", "The gap in r²SCAN is typically 20 to 30% too narrow, by our tests."], "caution": "Some of these results are doubtful; see the notes after them.", "structure": {"cell": {"a": 8.36, "b": 8.653, "c": 7.101}, "sites": [["Ba", "8d", 0.1874, 0.1613, 0.0359], ["C", "4c", 0, 0.5152, 0.25], ["O", "4c", 0, 0.6652, 0.25], ["O", "8d", 0.1283, 0.4412, 0.2067], ["F", "8d", 0.1186, 0.1185, 0.4063]], "relaxed_in": "r²SCAN", "starting_structure": "a guess, made by putting other elements into another crystal's structure, and relaxing or resizing it with learned potentials"}, "values": {"conductivity_W_per_m_K": null}, "ground_state": {"method": "r²SCAN", "program": "dft", "energy_above_hull_meV_per_atom": 9, "magnetic_order": "none"}, "notes_on_the_results": {"notes": ["The conductivity isn't settled, since the calculation gives its phonons a mean width of 16.1% of their frequencies, counting none as over 100%, which is too wide for the method, whose limit is 8%. That width may be the method's error, since the crystal has stiff bonds, with phonons up to 1505 cm⁻¹, and where such bonds swing, as in a molecular ion, this method can overstate four-phonon scattering. Without four-phonon scattering, whose calculated rates are unsure once they are so high, the mean width would be 5.4%. The fitted force constants give no imaginary phonon.", "The solution itself came to 0.81 W/(m K), as a mean over directions. That and the figures below may be far off, and count as no values. In our tests, crystals that were too anharmonic mostly came out at 0.4 to 0.9 times their measured conductivities, but CuI at 4 times. The force constants were fitted to the forces in 46 randomly displaced supercells, with Born charges found by perturbation theory with r²SCAN.", "By direction, the solution came to 0.80 W/(m K) along a, 0.94 along b and 0.69 along c.", "The heat capacity is 2.31 MJ/(m³ K). In displacements as large as classical thermal motion's, the cubic forces are 21% of the harmonic ones. The strongest bonds set that figure, which says little of a loosely held atom. Over all the modes, most of which carry little heat, the phonons' widths are on average 16.1% of their frequencies, and would be 5.4% without four-phonon scattering. Four-phonon collisions make 33% of the scattering of those that carry the heat.", "Half of the heat is carried by phonons below 41 cm⁻¹, and nine tenths below 111, in a spectrum that reaches 1505 and whose widest gap runs from 326 to 687. Half is carried by free paths of over 4.0 nm, in modes that hold 0.87% of the heat capacity. Half is carried by phonons that are faster than 2.0 km/s, and half by those that live longer than 1.7 ps. These medians follow whichever modes still carry the heat, so more scattering can raise them.", "By frequency, in steps of 25 cm⁻¹ from zero, the shares of the heat are 27, 34, 14, 12, 5, 1, 1, 1 and 1%, with 4% above 225. By branch, counted from the lowest at each wavevector, the first 6 carry 24, 28, 15, 3, 2 and 1%, and the other 90 together 27%.", "These are the 8 modes with the largest shares of the heat on this mesh of 175 wavevectors, each with its number of equivalent wavevectors, its frequency, speed and lifetime, and their joint share: branch 3 at q = (0, 0, 1/7), ×2, 25 cm⁻¹, 3.7 km/s, 7.5 ps, 3.7%; branch 2 at q = (0, 0, 1/7), ×2, 16 cm⁻¹, 2.3 km/s, 16 ps, 3.2%; branch 1 at q = (0, 1/5, 0), ×2, 18 cm⁻¹, 2.3 km/s, 12 ps, 3.1%; branch 1 at q = (0, 1/5, 1/7), ×4, 22 cm⁻¹, 2.1 km/s, 8.7 ps, 2.8%; branch 2 at q = (0, 1/5, 0), ×2, 18 cm⁻¹, 2.3 km/s, 11 ps, 2.7%; branch 2 at q = (1/5, 1/5, 1/7), ×8, 30 cm⁻¹, 2.2 km/s, 3.6 ps, 2.4%; branch 2 at q = (1/5, 0, 0), ×2, 18 cm⁻¹, 2.3 km/s, 9.4 ps, 2.3%; branch 3 at q = (0, 1/5, 1/7), ×4, 44 cm⁻¹, 4.0 km/s, 1.9 ps, 2.3%. The modes nearest Γ also stand for the longer waves that the mesh misses, so their shares, and those of the lowest frequencies, depend on the mesh. The four-phonon rates are sampled at random, so the lifetime and share of a mode that is scattered mostly that way can be far off.", "It would be 37% higher without four-phonon scattering, the same with one isotope of each element, and the same by relaxation times, which treat every collision as resisting the flow. Tunnelling between modes gives 51% of it, or 0.42 W/(m K), which is left out of the shares of the heat above. Our own correction for the longest sound waves, which phono3py's mesh samples poorly, gives 8% of the conductivity. In grains of 100 nm, whose walls scatter every phonon, it is 0.78 W/(m K), or 96% as much. That includes 0.42 W/(m K) of tunnelling, which was calculated again with the walls' scattering added to the modes' widths. Of the heat in those grains, tunnelling aside, half is carried below 44 cm⁻¹ and nine tenths below 113, and the lowest three branches carry 64%. With tunnelling, the conductivity within such a grain is 0.78 W/(m K) along a, 0.89 along b and 0.65 along c. Tunnelling isn't calculated again for the mean values without four-phonon scattering and with one isotope of each element, but is held at 0.42 W/(m K).", "By the fitted force constants, the lowest optical mode at Γ is 58 cm⁻¹, moving the atoms mostly along c, with 85% of its kinetic energy on Ba and 10% on O; and the lowest mode of the waves that double the cell, at q = (1/2, 0, 0), is 37 cm⁻¹, moving the atoms mostly along c, with 78% of its kinetic energy on Ba and 12% on O. Under 40 cm⁻¹ the fit can be off by tens of cm⁻¹, and can hide a weak instability. A mode can be low because its atoms are heavy, so these shares needn't show which atom is held most loosely.", "At 600 K its phonons are strongly damped. Heat then also shifts their frequencies, which is left out, and can change the value by a third or more. The widths and the four-phonon share may be too high, and the conductivity too low, since the crystal has stiff bonds, with phonons up to 1505 cm⁻¹, and where such bonds swing, as in a molecular ion, this method can overstate four-phonon scattering.", "A separate calculation of its harmonic spectrum, by frozen waves, found no imaginary mode at its own wavevectors."]}, "run_times": {"this_property": ["Drawing of randomly displaced supercells: 3 s on 4 vCPUs (Intel Xeon).", "r²SCAN single point, 50 runs: from 9 s (96 atoms, 2 k-points) to 54 s (160 atoms, 4 k-points) on 16 vCPUs (AMD EPYC), summing to 17 min.", "r²SCAN DFPT permittivity and Born charges with their ground state (32 atoms, 24 k-points, further k-points of its own for the field's response): 28 s on 16 vCPUs (AMD EPYC).", "phono3py and FourPhonon, phonon Boltzmann transport with three-phonon scattering and randomly sampled four-phonon processes, after a fit of force constants to given forces (32 atoms, 175 three-phonon q-points): 5.9 min on 16 vCPUs (AMD EPYC).", "Together these used 6.3 vCPU-hours."]}}